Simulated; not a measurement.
{"formula": "Ni6PtSb", "space_group": "P-6m2", "property": "relaxed structure and formation energy", "method": {"name": "r²SCAN", "program": "dft", "known_error": "On magnetic metals in our tests, it missed measured formation enthalpies by 0.08 eV per atom and volumes by 2% on average. Its competing phases and elements may have used any of our builds. Put on one zero, their energies agreed within 0.13 meV per atom in nine of ten, but about one magnetic run in fifty ended in another state."}, "notes": ["A learned potential took the relaxation's first steps, and DFT finished it. No distortion of lower symmetry was looked for, except any that an order of spins or orbitals brings, so the crystal may be unstable against one.", "The values with spin–orbit coupling rest on a further run, with no atom moved and the spins started along c. All the others leave it out.", "The hull is built from a list of measured and predicted phases of these elements, in the same method. Most of those were relaxed by a learned potential and then loosely by DFT, which in a few left the potential's cell as it was.", "In our tests the cohesive energies of 22 transition metals missed by 0.4 eV per atom on average, and a compound carries its elements' errors in proportion.", "The states at the Fermi level are averaged over about 0.1 eV.", "A label such as Ni1 counts that element's sites, in the structure's order.", "The formation energy is relative to ferromagnetic fcc Ni, fcc Pt and rhombohedral Sb.", "Our list of phases has no other structure of this formula, so none was compared.", "r²SCAN can give a metal moments that are too large, or that the real one lacks, and can choose the wrong order."], "values": {"formation_energy_eV_per_atom": -0.059, "energy_above_hull_meV_per_atom": 63, "cohesive_energy_eV_per_atom": 4.58, "band_gap_eV": 0.0, "states_at_fermi_level_per_eV_per_atom": 1.36, "unenhanced_sommerfeld_coefficient_mJ_per_K2_per_mol_of_atoms": 3.2, "density_g_per_cm3": 11.38, "volume_Å3_per_atom": 12.2, "magnetic_order": "ferromagnetic", "kind_of_order_is_decided_in_this_method": true, "net_moment_μB_per_formula_unit": 3.18, "formation_energy_with_spin_orbit_eV_per_atom": -0.056, "band_gap_with_spin_orbit_eV": 0.0, "states_at_fermi_level_with_spin_orbit_per_eV_per_atom": 1.38, "dimensions_of_bonding": 3, "is_polar": false, "nearest_neighbours_Å": {"Ni–Ni": 2.46, "Ni–Pt": 2.58, "Ni–Sb": 2.58}, "neighbours": {"Ni1": "8 Ni (2 at 2.46, 4 at 2.56 and 2 at 2.70 Å), 2 Pt at 2.58 Å and 2 Sb at 2.63 Å [anticuboctahedron]", "Ni2": "8 Ni (2 at 2.54, 4 at 2.56 and 2 at 2.62 Å), 2 Sb at 2.58 Å and 2 Pt at 2.60 Å [anticuboctahedron]", "Pt": "12 Ni (6 at 2.58 and 6 at 2.60 Å) [anticuboctahedron]", "Sb": "12 Ni (6 at 2.58 and 6 at 2.63 Å) [anticuboctahedron]"}, "shortest_distances_of_other_pairs_Å": {"Pt–Sb": 3.65}, "lowest_mixture_of_other_formulas": [{"formula": "Ni", "share_of_atoms": 0.562}, {"formula": "Ni3Pt", "space_group": "Pm-3m", "share_of_atoms": 0.25, "formation_energy_eV_per_atom": -0.09, "structure_is_from": "the Materials Project"}, {"formula": "PtSb2", "space_group": "Pa-3", "share_of_atoms": 0.188, "formation_energy_eV_per_atom": -0.53, "structure_is_from": "the Materials Project"}], "energy_above_that_mixture_meV_per_atom": 63}, "structure": {"cell": {"a": 5.161, "c": 4.232}, "sites": [["Ni", "3j", 0.5075, 0.4925, 0], ["Ni", "3k", 0.8308, 0.1692, 0.5], ["Pt", "1a", 0, 0, 0], ["Sb", "1d", "1/3", "2/3", 0.5]], "relaxed_in": "r²SCAN", "before_relaxation": {"source": "a calculated one from the Alexandria database", "space_group": "P-6m2", "cell": {"a": 5.208, "c": 4.271}, "sites": [["Ni", "3j", 0.5064, 0.4936, 0], ["Ni", "3k", 0.8313, 0.1687, 0.5], ["Pt", "1a", 0, 0, 0], ["Sb", "1d", "1/3", "2/3", 0.5]]}}, "run_times": {"relaxation_and_ground_state": ["The learned potential PET-OMat, first guess at the structure, which DFT may not use (8 atoms): 12 s on 4 vCPUs (AMD EPYC).", "r²SCAN single point, 12 runs (8 atoms): from 9 s (441 k-points, light settings) to 59 s (1,200 k-points, spin-polarised) on 4 vCPUs (AMD EPYC), summing to 4.5 min.", "r²SCAN single point, 6 runs (16 atoms, spin-polarised): from 13 s (245 k-points, light settings) to 57 s (240 k-points, light settings) on 16 vCPUs (AMD EPYC), summing to 2.6 min.", "r²SCAN relaxation, 4 runs (spin-polarised): from 12 s (8 atoms, 441 k-points, 5 steps) to 58 s (16 atoms, 600 k-points, 5 steps) on 16 vCPUs (AMD EPYC), summing to 1.9 min.", "r²SCAN single point with band energies (8 atoms, 1,200 k-points, bands at 209 k-points, spin-polarised): 34 s on 16 vCPUs (AMD EPYC).", "r²SCAN single point with density of states (8 atoms, 252 k-points, 2,016-point k-mesh for the density of states, spin-polarised): 15 s on 16 vCPUs (AMD EPYC).", "r²SCAN+SOC single point with density of states (8 atoms, 252 k-points, 2,016-point k-mesh for the density of states): 36 s on 16 vCPUs (AMD EPYC).", "Together these used 1.9 vCPU-hours."]}}